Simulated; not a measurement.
{"formula": "Ti2NiPtSn2", "space_group": "Pm", "property": "orbital make-up of the electronic states", "method": {"name": "r²SCAN, with Löwdin's projections of the states", "program": "our DFT code", "known_error": "In our tests on 61 crystals, our DFT code and VASP agreed within 0.05 eV on a centre and 1 point on a share nine times in ten, but another choice of orbitals often changes a share by 10 to 60% of itself, and typically moves a centre by 0.1 eV, or by 0.3 for an early metal's d and 0.7 for a metal's p."}, "notes": ["Our DFT code projects the states on free atoms' orbitals, made orthogonal by Löwdin's method, and our own script averages over energy, so counts and shares are approximate.", "A shell's centre is the mean energy of the middle 80% of its filled states, over all its element's atoms, and its marks are the means around their 10% and 90% points. Its count includes its share of the bonds, so a formally empty shell has one too.", "Energies are from the valence-band top, and states are counted down to −12 eV, or −17 for Ti 3d, Sn 5s and Sn 5p. A shell may have gaps between its marks, so its centre is a mean and needn't be a level. Weight in a distant band can pull a mark far out, and the centre too.", "The shares of the highest filled and the lowest empty state are means over any states that are degenerate with them. Those within 0.3 eV can differ, since a flatter band nearby can outweigh that state.", "The rest of the states lies in shells that aren't named, such as most elements' outer s, or in no orbital, as between the atoms. Most metals' empty p shells aren't projected on, so their neighbours' counts and shares take in part of that weight.", "These states are calculated without spin–orbit coupling, which would split Pt 5d and Sn 5p.", "The remaining notes are on the crystal's structure and ground state.", "In an intermetallic compound, boride, carbide or silicide of a transition metal, the gap in r²SCAN can be too wide as well as too narrow."], "structure": {"cell": {"a": 7.426, "b": 4.276, "c": 14.199, "beta": 99.83}, "sites": [["Ti", "1a", 0, 0, 0], ["Ti", "1a", 0.2443, 0, 0.7514], ["Ti", "1a", 0.4924, 0, 0.502], ["Ti", "1a", 0.7455, 0, 0.2429], ["Ti", "1b", 0.0009, 0.5, 0.5023], ["Ti", "1b", 0.2437, 0.5, 0.2429], ["Ti", "1b", 0.4983, 0.5, 0.0023], ["Ti", "1b", 0.7536, 0.5, 0.7538], ["Ni", "1a", 0.1845, 0, 0.5647], ["Ni", "1a", 0.6855, 0, 0.0619], ["Ni", "1a", 0.9387, 0, 0.8153], ["Ni", "1b", 0.1849, 0.5, 0.0607], ["Pt", "1a", 0.431, 0, 0.3083], ["Pt", "1b", 0.4354, 0.5, 0.8145], ["Pt", "1b", 0.6852, 0.5, 0.5655], ["Pt", "1b", 0.9346, 0.5, 0.3087], ["Sn", "1a", 0.1232, 0, 0.3817], ["Sn", "1a", 0.3694, 0, 0.1159], ["Sn", "1a", 0.6367, 0, 0.88], ["Sn", "1a", 0.8852, 0, 0.6315], ["Sn", "1b", 0.1141, 0.5, 0.878], ["Sn", "1b", 0.36, 0.5, 0.6233], ["Sn", "1b", 0.622, 0.5, 0.3751], ["Sn", "1b", 0.8705, 0.5, 0.1159]], "relaxed_in": "r²SCAN", "starting_structure": "a calculated one from the Open Quantum Materials Database"}, "values": {"filled_shells": {"Ti 3d": {"electrons_per_atom": 2.8, "centre_eV": -1.71, "lower_mark_eV": -4.8, "upper_mark_eV": -0.4}, "Ni 3d": {"electrons_per_atom": 8.8, "centre_eV": -2.29, "lower_mark_eV": -3.1, "upper_mark_eV": -1.3}, "Pt 5d": {"electrons_per_atom": 8.9, "centre_eV": -4.1, "lower_mark_eV": -5.3, "upper_mark_eV": -2.6}, "Sn 5s": {"electrons_per_atom": 1.4, "centre_eV": -7.8, "lower_mark_eV": -9.2, "upper_mark_eV": -3.3}, "Sn 5p": {"electrons_per_atom": 3.2, "centre_eV": -2.84, "lower_mark_eV": -5.3, "upper_mark_eV": -0.7}}, "shares_within_0.3_eV_of_the_valence_band_top_percent": {"Ti 3d": 78, "Sn 5p": 12, "Ni 3d": 2, "Pt 5d": 2, "the rest": 6}, "shares_within_0.3_eV_of_the_conduction_band_bottom_percent": {"Ti 3d": 58, "Ni 3d": 20, "Sn 5p": 14, "Pt 5d": 6, "the rest": 3}, "shares_of_the_highest_filled_state_percent": {"Ti 3d": 85, "Sn 5p": 6, "Ni 3d": 2, "Pt 5d": 1, "the rest": 7}, "shares_of_the_lowest_empty_state_percent": {"Ti 3d": 51, "Ni 3d": 23, "Sn 5p": 16, "Pt 5d": 8, "the rest": 2}}, "ground_state": {"method": "r²SCAN", "program": "our DFT code", "energy_above_hull_meV_per_atom": 16, "magnetic_order": "none"}, "run_times": {"this_property": ["Our DFT code, r²SCAN single point with density of states (24 atoms, 84 k-points, 416-point k-mesh for the density of states): 3.9 min on 16 vCPUs (AMD EPYC)."]}}